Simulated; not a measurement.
{"formula": "Sr2Rh4IrSb3", "space_group": "P-4m2", "property": "Mössbauer parameters", "of": {"nucleus": "121Sb"}, "method": {"name": "r²SCAN", "program": "dft", "known_error": "In our tests its isomer shifts missed 16 measured ones by 0.5 mm/s on average, and its quadrupole couplings missed 83 measured ones of various elements, three of them Sb's, by 10% in the median."}, "notes": ["The parameters are for atoms at rest. Velocities are for the γ ray of 37.13 keV. The coupling is eQVzz, for the ground level's tabulated quadrupole moment Q of −543 mb (Stone, IAEA, INDC(NDS)-0833, 2021). A site's number counts its element's sites in the structure's order.", "The hyperfine field rests on the calculated magnetic order, leaves out its orbital and dipolar parts, and isn't given as a value. At Sb in Pd₂MnSb it was 15% too large (Phys. Rev. C 13, OSTI 7362589).", "The isomer shift is against InSb, from the density at the nucleus by a straight line that is fitted to the measured shifts of 16 sites. In our tests that line put InSb itself at +0.47 mm/s, and not at zero. How well it ranks similar crystals hasn't been tested.", "Spin–orbit coupling is left out, which can move the gradients at and beside Ir and Sb. In our tests it moved some heavy elements' by next to nothing, and Bi's in Bi₂Se₃ by over half.", "The gradients are those of the magnetic state, whose order, uneven filling of the orbitals or slight distortion can give a site a gradient or an asymmetry that the structure's symmetry forbids."], "caution": "The crystal's structure or ground state is in some doubt; see the notes after the results.", "values": {"sites": {"Sb1": {"isomer_shift_mm_per_s": 1.29, "quadrupole_coupling_mm_per_s": 4.67, "Vzz_1e21_V_per_m2": -10.6, "asymmetry": 0, "Vzz_axis": "along c", "contact_hyperfine_field_T": null}, "Sb2": {"isomer_shift_mm_per_s": 1.87, "quadrupole_coupling_mm_per_s": 2.75, "Vzz_1e21_V_per_m2": -6.26, "asymmetry": 0.25, "Vzz_axis": "along c (towards a neighbouring Rh)", "contact_hyperfine_field_T": null}}, "mean_isomer_shift_mm_per_s": 1.68}, "structure": {"cell": {"a": 4.458, "c": 10.637}, "sites": [["Sr", "2g", 0, 0.5, 0.2544], ["Rh", "1a", 0, 0, 0], ["Rh", "1b", 0.5, 0.5, 0], ["Rh", "2g", 0, 0.5, 0.6209], ["Ir", "1c", 0.5, 0.5, 0.5], ["Sb", "1d", 0, 0, 0.5], ["Sb", "2g", 0, 0.5, 0.8667]], "relaxed_in": "r²SCAN", "starting_structure": "a calculated one from the Alexandria database"}, "ground_state": {"method": "r²SCAN", "program": "dft", "energy_above_hull_meV_per_atom": 36, "magnetic_order": "antiferromagnetic", "kind_of_order_is_decided_in_this_method": false}, "notes_on_the_results": {"notes": ["At Sb1 the calculation gives a contact hyperfine field of zero.", "At Sb2 the calculation gives a contact hyperfine field of size 1.2 T.", "By Löwdin's projections, Sb1's valence shell holds 1.48 s and 3.39 p electrons, of which the p orbital along the axis of Vzz holds 1.18 electrons, and the two across it 1.10 each on average; Sb2's valence shell holds 1.46 s and 3.41 p electrons, of which the p orbital along the axis of Vzz holds 1.15 electrons, and the two across it 1.13 each on average. These counts move charge from anions to cations, so they compare only between sites with like neighbours, and to about 0.03 electron. In our tests an imbalance of under 0.2 electron followed the gradient poorly. In a few test crystals an s electron was worth about −19 mm/s of shift, and a p electron +1.", "The remaining notes are on the crystal's structure and ground state.", "The magnetic order is undecided, since the lowest states are too close to rank with confidence. Only some starts reach its moments, and DFT often gives such a metal moments that the real one lacks, so this one's may not be real."]}, "run_times": {"this_property": ["r²SCAN single point with electric field gradients, 2 runs (20 atoms, spin-polarised): 80 s (256 k-points) and 1.9 min (484 k-points) on 16 vCPUs (AMD EPYC).", "r²SCAN single point (20 atoms, 256 k-points, spin-polarised): 1.7 min on 16 vCPUs (AMD EPYC).", "Together these used 79 vCPU-minutes."]}}